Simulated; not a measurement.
{"formula": "Ca4BiO(PO4)3", "space_group": "P2_1/m", "property": "vacancy", "of": {"defect": "Ca vacancy", "charge": 0}, "method": {"name": "r²SCAN supercell, relaxed in a fixed cell", "program": "dft", "known_error": "In 25 pure metals the vacancy's energy was 0.3 eV from the measured one on average and up to 1.1 eV off, and five vacancies other than O's in compounds with a gap were 0.2 to 1.1 eV too low; no alloy or metallic compound was checked, and of magnetic compounds only two oxides, whose O vacancies were 0.3 and 0.9 eV too high."}, "notes": ["Only the neutral defect was calculated, though in a crystal with a gap a charged one may cost less.", "An element's sites are numbered in the order in which the structure lists them.", "The values leave out spin–orbit coupling.", "The remaining notes are on the crystal's structure and ground state.", "With spin–orbit coupling a gap in r²SCAN is usually too narrow, so it needn't be nearer the real one than the gap without."], "caution": "Some of these results are doubtful; see the notes after them.", "structure": {"cell": {"a": 9.425, "b": 6.919, "c": 9.451, "beta": 119.77}, "sites": [["Ca", "2e", 0.0004, 0.25, 0.2648], ["Ca", "2e", 0.7553, 0.25, 0.503], ["Ca", "4f", 0.3374, 0.5022, 0.1692], ["Bi", "2e", 0.2165, 0.25, 0.7171], ["P", "2e", 0.0293, 0.25, 0.9032], ["P", "2e", 0.3732, 0.25, 0.4671], ["P", "2e", 0.5987, 0.25, 0.1303], ["O", "2e", 0.122, 0.25, 0.0903], ["O", "2e", 0.4102, 0.25, 0.0406], ["O", "2e", 0.4642, 0.25, 0.3691], ["O", "2e", 0.4966, 0.25, 0.6507], ["O", "2e", 0.6673, 0.25, 0.0132], ["O", "2e", 0.8442, 0.25, 0.8318], ["O", "2e", 0.9963, 0.25, 0.5033], ["O", "4f", 0.0856, 0.0719, 0.843], ["O", "4f", 0.2616, 0.0706, 0.4164], ["O", "4f", 0.3426, 0.5718, 0.7563]], "relaxed_in": "r²SCAN", "starting_structure": "a guess, made by putting other elements into another crystal's structure, and relaxing or resizing it with learned potentials"}, "values": {"formation_energy_with_its_atom_put_in_its_element_eV": null, "element_as": null, "change_of_net_moment_muB": null}, "ground_state": {"method": "r²SCAN", "program": "dft", "energy_above_hull_meV_per_atom": 1, "magnetic_order": "none"}, "notes_on_the_results": {"notes": ["Those differ slightly, which adds to the error of any difference between the runs, and can by itself fail a check.", "Its energy isn't settled. Of the 83 atoms over 5.2 Å away, it moves 2 by more than the 0.5 Å that is allowed. The largest such move is O's 0.53 Å, so the supercell may be too small for it, or the crystal unstable. In a supercell of 126 atoms that repeats every 11.7 Å, the calculation gave 8.57 eV for the vacancy on Ca1, against fcc Ca (space group Fm-3m). A lone vacancy's energy in this crystal may be very different, so nothing here counts as a value. A learned potential (PET-OMat) gave DFT its first guess. Four further starting structures for DFT, on one of the sites, had a new bond between two of the vacancy's anions. Those gave no clearly lower form.", "The remaining notes are on the crystal's structure and ground state.", "The ground state's band edges weren't searched for again with spin–orbit coupling, so its gap with that may be too wide.", "Without spin–orbit coupling, a wide gap in r²SCAN of an oxide of Bi is typically within about 10% of the measured edge of absorption."]}, "run_times": {"this_property": ["The learned potential PET-OMat, relaxations of a supercell with a vacancy (125 atoms, 3 defect positions): 6.8 min on 16 vCPUs (Intel Xeon).", "r²SCAN relaxation in a fixed cell, 17 runs (4 k-points): from 50 s (125 atoms, 8 steps) to 5.8 min (125 atoms, spin-polarised, 17 steps) on 16 vCPUs, summing to 43 min.", "r²SCAN single point, 32 runs: from 19 s (42 atoms, 36 k-points) to 4.7 min (125 atoms, 4 k-points, spin-polarised) on 16 vCPUs, summing to 55 min.", "r²SCAN single point (42 atoms, 12 k-points): 40 s on 4 vCPUs (Intel Xeon).", "r²SCAN single point, 2 runs (125 atoms, 4 k-points, spin-polarised): 3.6 to 4.8 min each on 16 vCPUs (Intel Xeon).", "Together these used 30 vCPU-hours.", "Its runs, timed or not, include those on the perfect crystal, but not any shared ones behind its element's energy."]}}